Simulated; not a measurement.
{"formula": "Si2ON2", "space_group": "Cmc2_1", "property": "shifts of the vibrations at Γ with pressure", "method": {"name": "harmonic modes at Γ, from force constants by perturbation theory in r²SCAN, in cells with 2% less and more volume, with the shape and atoms relaxed", "program": "The DFT code, with our own scripts for the modes and their slopes", "known_error": "In our tests on 14 insulators without moments, half of 62 measured slopes, all under 10 cm⁻¹ per GPa, were met within 0.4, and nine in ten within 1.1."}, "notes": ["A Grüneisen parameter is −d ln ν/d ln V, and a slope is that times the frequency over the bulk modulus, both at zero pressure and 0 K.", "Polar modes are taken at their transverse frequencies.", "In our tests, two codes' Grüneisen parameters differed by up to 0.15 for lines above 170 cm⁻¹, and mostly by up to 0.4 for those from 90 to 150, and none under 90 was compared.", "The remaining notes are on the crystal's structure and ground state.", "The gap in r²SCAN is typically 20 to 30% too narrow, by our tests."], "structure": {"cell": {"a": 8.885, "b": 5.502, "c": 4.856}, "sites": [["Si", "8b", 0.1768, 0.1506, 0], ["O", "4a", 0, 0.2108, 0.0513], ["N", "8b", 0.2183, 0.1241, 0.6552]], "relaxed_in": "r²SCAN", "starting_structure": "a measured one from the Crystallography Open Database"}, "values": {"highest_mode_slope_cm-1_per_GPa": 3.7, "highest_mode_gruneisen_parameter": 0.46, "least_gruneisen_parameter_of_modes_from_50_cm-1": null, "modes": [{"frequency_cm-1": 185, "symmetry": "A1", "allowed_in": "Raman and infrared", "gruneisen_parameter": null, "slope_cm-1_per_GPa": null, "kinetic_energy_and_motion": "O 59%, N 27%"}, {"frequency_cm-1": 253, "symmetry": "A1", "allowed_in": "Raman and infrared", "gruneisen_parameter": -0.42, "slope_cm-1_per_GPa": -0.8, "kinetic_energy_and_motion": "O 45%, N 33%, Si 22%"}, {"frequency_cm-1": 373, "symmetry": "A1", "allowed_in": "Raman and infrared", "gruneisen_parameter": 0.22, "slope_cm-1_per_GPa": 0.6, "kinetic_energy_and_motion": "O 41%, Si 33%, N 26%"}, {"frequency_cm-1": 494, "symmetry": "A1", "allowed_in": "Raman and infrared", "gruneisen_parameter": 0.87, "slope_cm-1_per_GPa": 3.2, "kinetic_energy_and_motion": "N 34%, Si 33%, O 32%"}, {"frequency_cm-1": 733, "symmetry": "A1", "allowed_in": "Raman and infrared", "gruneisen_parameter": 0.75, "slope_cm-1_per_GPa": 4.1, "kinetic_energy_and_motion": "Si 93%"}, {"frequency_cm-1": 892, "symmetry": "A1", "allowed_in": "Raman and infrared", "gruneisen_parameter": 1.01, "slope_cm-1_per_GPa": 6.7, "kinetic_energy_and_motion": "N 71%, Si 29%; stretches Si–N"}, {"frequency_cm-1": 918, "symmetry": "A2", "allowed_in": "Raman", "gruneisen_parameter": 1.04, "slope_cm-1_per_GPa": 7.1, "kinetic_energy_and_motion": "N 85%; stretches Si–N"}, {"frequency_cm-1": 947, "symmetry": "A1", "allowed_in": "Raman and infrared", "gruneisen_parameter": 0.88, "slope_cm-1_per_GPa": 6.2, "kinetic_energy_and_motion": "N 80%, Si 20%; stretches Si–N"}, {"frequency_cm-1": 986, "symmetry": "A2", "allowed_in": "Raman", "gruneisen_parameter": 0.69, "slope_cm-1_per_GPa": 5.0, "kinetic_energy_and_motion": "N 71%, Si 17%; stretches Si–N"}, {"frequency_cm-1": 1081, "symmetry": "A2", "allowed_in": "Raman", "gruneisen_parameter": 0.46, "slope_cm-1_per_GPa": 3.7, "kinetic_energy_and_motion": "O 69%, N 18%; stretches Si–O"}], "other_modes_as_cm-1_and_gruneisen_parameter": [[278, -0.45], [325, 1.3], [409, -0.03], [434, 0.06], [436, -0.14], [455, 0.0], [517, 0.4], [624, 0.6], [652, 0.49], [680, 1.05], [732, 0.43], [901, 0.9], [926, 0.96], [988, 0.74], [989, 0.89]], "bulk_modulus_GPa": 135, "percent_change_of_axes_for_1_percent_of_volume": {"a": 0.26, "b": 0.42, "c": 0.32}}, "ground_state": {"method": "r²SCAN", "program": "dft", "energy_above_hull_meV_per_atom": 0, "magnetic_order": "none"}, "notes_on_the_results": {"notes": ["The lines at 185, 218 and 1080 cm⁻¹ move too unevenly on the two sides to have a single slope. Squeezing and stretching give Grüneisen parameters of 3.61 and 1.81 at 185 cm⁻¹; 1.59 and 0.72 at 218 cm⁻¹; 0.30 and 0.51 at 1080 cm⁻¹. Any other figure for such a line is the mean of the two sides', and counts as no value.", "A separate calculation of its harmonic spectrum, by frozen waves, found no imaginary mode at its own wavevectors."]}, "run_times": {"this_property": ["r²SCAN relaxation in a fixed cell, 6 runs (10 atoms, 300 k-points): from 7 s (1 step) to 25 s (5 steps) on 16 vCPUs (AMD EPYC), summing to 1.9 min.", "r²SCAN DFPT Γ-point phonons with their ground state, 3 runs (10 atoms, 72 k-points): 27 to 47 s each on 16 vCPUs, summing to 1.9 min.", "Together these used 60 vCPU-minutes."]}}